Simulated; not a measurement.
{"formula": "KReOBr4", "space_group": "C2/m", "property": "band gap", "method": {"name": "HSE06, without phonons or spin–orbit coupling", "program": "dft", "known_error": "In our tests HSE06 left no gap in two magnets that are measured to have one of about 1 eV or more."}, "notes": ["The calculation keeps the crystal's symmetry, so it could miss a gap that needs orbitals or charges to order, or atoms to pair.", "Spin–orbit coupling, which is left out, can open a gap in a partly filled 4d or 5d shell.", "An atomic sphere holds only a third to three quarters of a 4d or 5d ion's spin.", "The remaining notes are on the crystal's structure and ground state.", "Without a U, r²SCAN+rVV10 can turn an insulating oxide or halide with moments into a metal.", "The magnetic orders were compared without spin–orbit coupling, which is strong on Re, and can change which is lowest.", "r²SCAN+rVV10 can give a metal moments that are too large, or that the real one lacks, and can choose the wrong order."], "structure": {"cell": {"a": 13.196, "b": 3.758, "c": 7.596, "beta": 107.45}, "sites": [["K", "2a", 0, 0, 0], ["Re", "2d", 0, 0.5, 0.5], ["O", "2c", 0, 0, 0.5], ["Br", "4i", 0.3555, 0, 0.1954], ["Br", "4i", 0.3609, 0, 0.6629]], "relaxed_in": "r²SCAN+rVV10", "starting_structure": "a calculated one, made by putting other elements into a structure from the Materials Project or the Crystallography Open Database and relaxing it with the learned potential PET-OMat"}, "values": {"band_gap_eV": 0.0, "sizes_of_the_largest_moments_within_atomic_spheres_μB": {"Re": 0.84}}, "ground_state": {"method": "r²SCAN+rVV10", "program": "dft", "energy_above_hull_meV_per_atom": 18, "band_gap_eV": 0.0, "band_gap_with_spin_orbit_eV": 0.0, "magnetic_order": "antiferromagnetic"}, "run_times": {"this_property": ["HSE06 single point with band energies (14 atoms, 48 k-points, bands at 10 k-points, spin-polarised): 96 s on 16 vCPUs (AMD EPYC).", "HSE06 single point with band energies (14 atoms, 48 k-points, bands at 10 k-points, spin-polarised): 79 s on 32 vCPUs (Intel Xeon).", "PBEsol+U single point, 2 runs (14 atoms, 12 k-points, spin-polarised): 8 to 16 s each on 4 vCPUs (Intel Xeon).", "PBEsol+U search for the lowest filling of the orbitals (14 atoms, 12 k-points, spin-polarised, light settings): 8 s on 4 vCPUs (Intel Xeon).", "Together these used 70 vCPU-minutes."]}}